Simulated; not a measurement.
{"formula": "C9H12N4O", "space_group": "P-1", "property": "orbital make-up of the electronic states", "method": {"name": "r²SCAN+rVV10, with Löwdin's projections of the states", "program": "our DFT code", "known_error": "In our tests on 61 crystals, our DFT code and VASP agreed within 0.05 eV on a centre and 1 point on a share nine times in ten, but another choice of orbitals often changes a share by 10 to 60% of itself, and typically moves a centre by 0.1 eV, or by 0.3 for an early metal's d and 0.7 for a metal's p."}, "notes": ["Our DFT code projects the states on free atoms' orbitals, made orthogonal by Löwdin's method, and our own script averages over energy, so counts and shares are approximate.", "A shell's centre is the mean energy of the middle 80% of its filled states, over all its element's atoms, and its marks are the means around their 10% and 90% points. Its count includes its share of the bonds, so a formally empty shell has one too.", "Energies are from the valence-band top, and states are counted down to −12 eV. A shell may have gaps between its marks, so its centre is a mean and needn't be a level. Weight in a distant band can pull a mark far out, and the centre too.", "The shares of the highest filled and the lowest empty state are means over any states that are degenerate with them. Those within 0.3 eV can differ, since a flatter band nearby can outweigh that state.", "The rest of the states lies in shells that aren't named, such as most elements' outer s, or in no orbital, as between the atoms.", "The remaining notes are on the crystal's structure and ground state.", "In a crystal of molecules, the gap in r²SCAN+rVV10 was typically 35 to 45% narrower than by G₀W₀ in our tests."], "caution": "Some of these results are doubtful; see the notes after them.", "structure": {"cell": {"a": 7.069, "b": 7.887, "c": 8.611, "alpha": 88.92, "beta": 75.75, "gamma": 72.89}, "sites": [["C", "2i", 0.0115, 0.2268, 0.2114], ["C", "2i", 0.0256, 0.7274, 0.9538], ["C", "2i", 0.0636, 0.0396, 0.6705], ["C", "2i", 0.1087, 0.6741, 0.3718], ["C", "2i", 0.134, 0.8431, 0.3187], ["C", "2i", 0.2506, 0.6281, 0.9399], ["C", "2i", 0.3262, 0.8666, 0.2713], ["C", "2i", 0.3441, 0.775, 0.6867], ["C", "2i", 0.3861, 0.7363, 0.851], ["H", "2i", 0.0204, 0.6507, 0.7159], ["H", "2i", 0.0192, 0.1489, 0.9722], ["H", "2i", 0.0749, 0.3497, -0.0119], ["H", "2i", 0.1636, 0.381, 0.5164], ["H", "2i", 0.1695, 0.1491, 0.2022], ["H", "2i", 0.2773, 0.5991, 0.0586], ["H", "2i", 0.2926, 0.4999, 0.8729], ["H", "2i", 0.3189, 0.1169, 0.668], ["H", "2i", 0.3559, 0.8617, 0.9186], ["H", "2i", 0.3771, 0.6503, 0.6171], ["H", "2i", 0.4379, 0.8514, 0.6176], ["H", "2i", 0.4524, 0.3364, 0.1658], ["O", "2i", 0.2396, 0.5369, 0.3929], ["N", "2i", 0.0951, 0.3078, 0.6014], ["N", "2i", 0.1267, 0.8707, 0.7054], ["N", "2i", 0.2033, 0.1293, 0.6104], ["N", "2i", 0.493, 0.8738, 0.23]], "relaxed_in": "r²SCAN+rVV10", "starting_structure": "a measured one from the Crystallography Open Database"}, "values": {"filled_shells": {"C 2p": {"electrons_per_atom": 2.7, "centre_eV": -5.32, "lower_mark_eV": -9.6, "upper_mark_eV": -2.3}, "H 1s": {"electrons_per_atom": 0.7, "centre_eV": -5.62, "lower_mark_eV": -10.2, "upper_mark_eV": -2.6}, "O 2p": {"electrons_per_atom": 4.7, "centre_eV": -3.42, "lower_mark_eV": -7.1, "upper_mark_eV": -0.8}, "N 2p": {"electrons_per_atom": 3.5, "centre_eV": -5.1, "lower_mark_eV": -9.9, "upper_mark_eV": -0.6}}, "shares_within_0.3_eV_of_the_valence_band_top_percent": {"N 2p": 66, "C 2p": 24, "H 1s": 5, "O 2p": 3, "the rest": 3}, "shares_within_0.3_eV_of_the_conduction_band_bottom_percent": {"C 2p": 53, "N 2p": 32, "H 1s": 5, "O 2p": 1, "the rest": 8}, "shares_of_the_highest_filled_state_percent": {"N 2p": 68, "C 2p": 24, "H 1s": 5, "the rest": 3}, "shares_of_the_lowest_empty_state_percent": {"C 2p": 54, "N 2p": 32, "H 1s": 5, "O 2p": 1, "the rest": 8}}, "ground_state": {"method": "r²SCAN+rVV10", "program": "our DFT code", "energy_above_hull_meV_per_atom": 203, "magnetic_order": "none"}, "notes_on_the_results": {"notes": ["What a shell has below the lowest energy that is counted, as in the 2s bands of N, O and F, is left out, so its count can be short. That limit may run through a band here, so the marks and centres of H 1s may depend on it.", "The remaining notes are on the crystal's structure and ground state.", "Its volume ends 6% smaller than in the measured structure from which it began. The calculation leaves out thermal and zero-point expansion."]}, "run_times": {"this_property": ["Our DFT code, r²SCAN+rVV10 single point with density of states (52 atoms, 48 k-points, 504-point k-mesh for the density of states): 2.8 min on 16 vCPUs (Intel Xeon)."]}}